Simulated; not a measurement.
{"formula": "CaF2", "space_group": "Fm-3m", "property": "point defect", "of": {"defect": "interstitial H"}, "method": {"name": "r²SCAN supercell at one k-point, searched from several starting structures in PBEsol, corrected for its size, and set against HSE06's band edges, with the energies of the states that are stable or nearly so from a larger supercell of 117 atoms", "program": "VASP 6.6.1, with our DFT code for the band edges and the permittivity, and pydefect 0.10.1 for the correction", "known_error": "Hydrogen's levels were 0.07 eV from measured ones on average in eight semiconductors, though in wide gaps it came out deep where a shallow state is also seen; formation energies were 0.5 eV off for Schottky and Frenkel pairs, nearly all in halides, and a like calculation of neutral oxygen vacancies was 0.8 eV off; those tests had no larger supercell."}, "notes": ["Charges from +1 to −1 were calculated, in a supercell of 60 atoms whose images lie 10.2 Å apart. There, at one mean-value k-point, away from Γ, VASP relaxed nine defect structures with PBEsol, and then, with r²SCAN, the best at each charge that the defect held. A relaxation stops, often at its first step in the second functional, once it is predicted to gain under 4 meV more in the first or 8 meV in the second, and that gain is counted. One that runs out of steps may have up to 50 meV left. The size correction (after Kumagai and Oba) uses a static permittivity of 7.2.", "The remaining notes are on the crystal's structure and ground state.", "The gap of a halide in r²SCAN is typically 25 to 35% too narrow, by our tests."], "caution": "Some of these results are doubtful; see the notes after them.", "structure": {"cell": {"a": 5.44}, "sites": [["Ca", "4a", 0, 0, 0], ["F", "8c", 0.25, 0.25, 0.25]], "relaxed_in": "r²SCAN", "starting_structure": "a measured one from the Crystallography Open Database"}, "values": {"host_band_gap_eV": 9.45, "stable_charges": [1, -1], "transition_levels": [{"charges": "+1/-1", "above_valence_band_eV": 5.86, "below_conduction_band_eV": 3.59}], "formation_energy_with_fermi_level_at_valence_band_top_eV": {"+1": -2.76, "0": 3.21, "-1": 8.95}, "formation_energy_with_fermi_level_in_mid_gap_eV": 1.96, "growth_for_these_energies": {"favours_the_defect": "most", "chemical_potentials_from_elements_at_0_K_eV": {"H": -0.71}, "in_equilibrium_with": ["H₂ gas at 1000 K and 1 bar"]}, "capture_of_a_carrier": {"charge_before": -1, "captures": "hole", "zero_phonon_line_eV": 5.73, "relaxation_energy_eV": 2.1, "mean_phonon_energy_meV": 46, "huang_rhys_factor": 45.9, "classical_barrier_to_nonradiative_capture_eV": 1.56, "emission_peak_if_radiative_eV": 3.63, "emission_width_at_300_K_eV": 0.87}}, "ground_state": {"method": "r²SCAN", "program": "our DFT code", "energy_above_hull_meV_per_atom": 0, "magnetic_order": "none"}, "notes_on_the_results": {"notes": ["Aligned by the mean electrostatic potential, HSE06's valence-band top lies 1.03 eV below r²SCAN's, and its conduction-band bottom 0.38 eV above r²SCAN's, whose gap is 8.03 eV with the supercell's settings. Unless it is said below, a deep level stays put while those edges move, so its depth changes by that edge's shift.", "With r²SCAN, VASP also relaxed the states that are stable or nearly so in a larger supercell, of 117 atoms whose images lie 12.8 Å apart, and corrected them likewise. That changed their energies by −0.03 eV at +1, 0.00 eV at 0 and +0.01 eV at −1. The results include those changes, while the structures, the relaxation that follows a capture and any other state's energy are the first cell's. Counting from the valence-band top, the first cell alone gave (+1/−1) at 5.83 eV.", "The level (+1/−1) takes more than one electron at once (negative U), and there the charge 0 lies 0.12 eV higher.", "At a charge of +1, it has 2 F at 1.13 Å. At a charge of −1, it has 8 F at 2.49 to 2.52 Å and 6 Ca at 2.57 to 2.62 Å.", "At a charge of −1 the defect can capture a hole from the valence-band top, which frees 5.73 eV. The atoms then move, by 2.8 amu^½ Å in mass-weighted distance, and give 2.10 eV to phonons, so the emission peaks at 3.63 eV. Of that relaxation, 0.69 eV is the correction for the cell's size, mostly for the ions' polarisation beyond it. The motion and its forces are only those within the cell. By the forces that set off that motion, the phonons' mean energy is 46 meV, and so the Huang–Rhys factor is 46. That makes the band 0.73 eV wide at half its height in the cold, and 0.87 eV at 300 K. The two states' parabolas cross 1.6 eV up, which is the classical barrier to capture without light. Any error in HSE06's gap passes into these energies. This capture is at the level (0/−1), 5.73 eV above the valence-band top and 3.71 eV below the conduction-band bottom. That isn't among the levels above, since the state at a charge of 0 misses being stable by 0.12 eV where it comes nearest. In that state, with one unpaired electron and 68% of the atoms' spin on one H, it has 8 F at 2.38 Å and 6 Ca at 2.72 Å. Stiff modes rule the phonons' mean energy, so the Huang–Rhys factor is a lower bound. The hole is taken from its band's edge, though by this method it first traps itself in this crystal, by 1.76 eV, which would lower the zero-phonon line by as much. In our tests in GaN, this method's emission peaks were 0.15 to 0.9 eV too low.", "H₂ is taken as no richer than at 1000 K and 1 bar, and all else is at 0 K. Steam and hydrogen's other gaseous compounds are counted only as solids at 0 K, so in a crystal that hydrogen reduces easily the true formation energy is higher. With the Fermi level less than 2.76 eV above the valence-band top, or less than 0.50 eV below the conduction-band bottom, its energy is below zero, so it would form until it had pushed the Fermi level back.", "Only the nearest neighbours are listed, so longer bonds may be left out. HSE06 often makes so wide a gap too narrow, by a few tenths of an eV or, in the widest, by over 2 eV, so levels may lie further from one edge or both than is given, and one just inside the true gap may be missed. The edges' error also passes into the formation energies of charged states, and of those with a shallow or localised carrier.", "The remaining notes are on the crystal's structure and ground state.", "Only estimates put some other structures of this formula higher, so one may still be lower. They rest partly on a stored DFT result in our DFT code's r²SCAN+rVV10, shifted by a fit to the scale of our DFT code's r²SCAN, and partly on a structure that a learned potential relaxed, and DFT didn't."]}, "run_times": {"this_property": ["Our DFT code, r²SCAN single point (3 atoms, 6×6×6 k-mesh): 3 s on 4 vCPUs (AMD EPYC).", "Our DFT code, HSE06 single point with band energies (3 atoms, 5×5×5 k-mesh, bands at 3 k-points): 5 s on 16 vCPUs (AMD EPYC).", "Our DFT code, r²SCAN single point with band energies (3 atoms, 432 k-points, bands at 4 k-points): 3 s on 4 vCPUs (AMD EPYC).", "Our DFT code, r²SCAN DFPT Γ-point phonons, permittivity and Born charges with their ground state (3 atoms, 6×6×6 k-mesh, 6×6×6 k-mesh for the density and further k-points of its own for the field's response): 6 s on 4 vCPUs (AMD EPYC).", "pydefect, finite-size charge corrections, 12 runs: 2 to 4 s each on 4 vCPUs (Intel Xeon), summing to 28 s.", "Its runs, timed or not, include those on the perfect crystal, and any on an element, but not those behind its hull of competing phases."]}}